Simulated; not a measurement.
{"formula": "PbCrO4", "space_group": "P2_1/c", "property": "the band gap in LAK, TASK, mTASK or HLE17, semilocal stand-ins for a hybrid", "method": {"name": "a meta-GGA made for gaps, starting from the crystal as relaxed in r²SCAN", "program": "VASP 6.6.1", "settings": {"functional": "TASK"}, "run_in": "TASK", "in_general": "Each meta-GGA is self-consistent on the ground state's structure and magnetic order, without spin–orbit coupling. Against measured gaps, our mean signed errors for s–p semiconductors and for insulators over 4.5 eV were: TASK +0.1 and −0.5 eV, mTASK +0.4 and +0.5, LAK −0.2 and −2.4, HLE17 −0.3 and −1.7, and r²SCAN −0.6 and −2.5. All were low for oxides with empty d shells, and TASK averaged −0.7 in oxides and fluorides. VASP gives the levels, and our own scripts find the band edges. Any check in GPAW calls Libxc through a wrapper of our own for LAK and HLE17, and makes some of its PAW files afresh.", "caveats": ["With Tl, Pb or Bi, TASK's gaps lay 0.9 eV over the measured ones on average in our 15 tests, partly for want of spin–orbit coupling."]}, "notes": ["With Tl, Pb or Bi, TASK's gaps lay 0.9 eV over the measured ones on average in our 15 tests, partly for want of spin–orbit coupling."], "values": {"band_gap_in_TASK_in_eV": 2.37, "excess_of_the_least_direct_gap_over_the_band_gap_in_TASK_in_eV": 0.07}, "structure": {"cell": {"a": 6.805, "b": 7.437, "c": 8.741, "beta": 127.18}, "sites": [["Pb", "4e", 0.1803, 0.1406, 0.2825], ["Cr", "4e", 0.3206, 0.6649, 0.2013], ["O", "4e", 0.1437, 0.6556, 0.6267], ["O", "4e", 0.1936, 0.509, 0.2486], ["O", "4e", 0.3472, 0.5995, 0.0333], ["O", "4e", 0.3983, 0.2113, 0.1125]], "relaxed_in": "r²SCAN", "starting_structure": "a measured one from the Crystallography Open Database"}, "notes_on_the_results": {"notes": ["Band gap in TASK, by VASP, on the structure that r²SCAN gave: 2.37 eV, indirect, from a point near k = (0.45, 0, −0.29) to the zone-boundary point k = (0.5, 0, 0). At their nearest, the two edges' k-points lie 0.30 Å⁻¹ apart. The least direct gap is 2.44 eV, at a point near k = (0.48, 0.02, −0.18). Here k is in the reciprocal axes of the conventional cell.", "Band gap in r²SCAN itself, by our DFT code in the ground state: 2.06 eV, indirect, from a point near k = (0.45, 0, −0.29) to the zone-boundary point k = (0.5, 0, 0)."]}, "run_times": {"this_calculation": ["VASP, TASK ground state and band-edge search (24 atoms, 36 k-points): 32 min on 16 vCPUs (AMD EPYC)."]}}